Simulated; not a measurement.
{"formula": "SnI2", "space_group": "C2/m", "property": "Seebeck coefficient against doping and temperature", "of": {"carriers": "holes"}, "method": {"name": "Boltzmann equation at a constant relaxation time, on r²SCAN's bands with spin–orbit coupling and without rVV10", "program": "The DFT code and BoltzTraP2 26.3.1", "known_error": "In our only tests with gaps over 1 eV in r²SCAN, on three oxides and TiCoSb, whose gaps reach 2.2 eV, it fell short of all 14 measured coefficients, typically by a third. Our checks add no k-points between the lines that a note describes, so a value can occasionally be off by several times what they show, above all where many bands cross near an edge, as in a supercell."}, "notes": ["Each mass is that of one parabolic band with as many holes and the same conductivity or Seebeck coefficient.", "The values without an axis are for grains of all orientations side by side. In so low a symmetry the axes are the conductivity's principal ones, which are found anew at each doping and temperature.", "While one sign of carrier conducts, the coefficient depends on how the relaxation time changes with energy, and not on its length. The second set of values has scattering in proportion to the density of states, which in doped crystals missed measurements by more, nearly always falling short, and sometimes had the wrong sign.", "The highest power factor is sought among the dopings of 10¹⁷ to 10²¹ per cm³ that give the coefficient the carriers' own sign, and leave the Fermi level within 0.5 eV of the gap.", "Doping only moves the Fermi level in the static crystal's bands, which is crude at 10²¹ per cm³. Phonon drag and polarons are left out, and whether the crystal can be so doped or so heated isn't calculated.", "The remaining notes are on the crystal's structure and ground state.", "The gap of a halide in r²SCAN+rVV10 is typically 25 to 35% too narrow, by our tests.", "With spin–orbit coupling a gap in r²SCAN+rVV10 is usually too narrow, so it needn't be nearer the real one than the gap without."], "structure": {"cell": {"a": 14.224, "b": 4.447, "c": 10.924, "beta": 92.15}, "sites": [["Sn", "2a", 0, 0, 0], ["Sn", "4i", 0.267, 0, 0.308], ["I", "4i", 0.0787, 0, 0.7308], ["I", "4i", 0.3528, 0, 0.9224], ["I", "4i", 0.3604, 0, 0.5609]], "relaxed_in": "r²SCAN+rVV10", "starting_structure": "a calculated one from the Materials Project"}, "values": {"net_doping_per_cm3": [1e+18, 1e+19, 1e+20, 1e+21], "seebeck_coefficient_microvolt_per_K": {"300 K": [510, 316, 149, 53], "600 K": [630, 433, 244, 86], "900 K": [685, 487, 291, 107]}, "seebeck_coefficient_with_scattering_by_density_of_states_microvolt_per_K": {"300 K": [438, 243, 71, -14], "600 K": [541, 344, 154, 17], "900 K": [608, 410, 216, 55]}, "seebeck_coefficient_by_axis_microvolt_per_K": {"best conducting": {"300 K": [511, 316, 150, 49], "600 K": [628, 430, 241, 77], "900 K": [679, 481, 285, 97]}, "second": {"300 K": [516, 322, 155, 59], "600 K": [639, 442, 253, 94], "900 K": [693, 495, 300, 114]}, "third": {"300 K": [502, 307, 139, 53], "600 K": [622, 424, 237, 90], "900 K": [684, 486, 291, 115]}}, "conductivity_over_relaxation_time_1e18_per_ohm_m_s": {"300 K": [0.038, 0.38, 3.3, 18], "600 K": [0.025, 0.25, 2.3, 15], "900 K": [0.018, 0.18, 1.7, 12]}, "conductivity_over_relaxation_time_by_axis_1e18_per_ohm_m_s": {"best conducting": {"300 K": [0.05, 0.5, 4.4, 24], "600 K": [0.034, 0.33, 3.1, 19], "900 K": [0.023, 0.23, 2.2, 15]}, "second": {"300 K": [0.035, 0.34, 3.1, 19], "600 K": [0.025, 0.24, 2.3, 16], "900 K": [0.018, 0.18, 1.7, 13]}, "third": {"300 K": [0.029, 0.29, 2.5, 11], "600 K": [0.018, 0.18, 1.6, 9.8], "900 K": [0.012, 0.12, 1.2, 8.2]}}, "undoped_seebeck_coefficient_microvolt_per_K": {"900 K": -314}, "undoped_seebeck_coefficient_with_scattering_by_density_of_states_microvolt_per_K": {"900 K": -684}, "undoped_seebeck_coefficient_by_axis_microvolt_per_K": {"best conducting": {"900 K": -433}, "second": {"900 K": -95}, "third": {"900 K": -290}}, "undoped_conductivity_over_relaxation_time_1e18_per_ohm_m_s": {"900 K": 0.00016}, "undoped_conductivity_over_relaxation_time_by_axis_1e18_per_ohm_m_s": {"best conducting": {"900 K": 0.00024}, "second": {"900 K": 0.00012}, "third": {"900 K": 0.00011}}, "undoped_carriers_of_each_sign_per_cm3": {"900 K": 3100000000000000.0}, "fermi_level_below_the_valence_band_top_eV": {"300 K": [-0.09, -0.03, 0.05, 0.18], "600 K": [-0.25, -0.13, 0.0, 0.16], "900 K": [-0.45, -0.27, -0.08, 0.13]}, "conductivity_mass_in_electron_masses": {"300 K": [0.74, 0.75, 0.84, 1.5], "600 K": [1.1, 1.1, 1.2, 1.9], "900 K": [1.6, 1.6, 1.7, 2.4]}, "seebeck_mass_in_electron_masses": {"300 K": [1.1, 1.2, 1.3, 1.8], "600 K": [1.4, 1.4, 1.5, 1.5], "900 K": [1.5, 1.5, 1.5, 1.3]}, "highest_power_factor_over_relaxation_time_1e10_W_per_m_K2_s": {"300 K": 7.8, "600 K": 17, "900 K": 19}, "doping_at_that_power_factor_per_cm3": {"300 K": 2e+20, "600 K": 3e+20, "900 K": 4e+20}, "seebeck_coefficient_at_that_power_factor_microvolt_per_K": {"300 K": 107, "600 K": 166, "900 K": 186}, "gap_of_these_bands_eV": 1.7}, "ground_state": {"method": "r²SCAN+rVV10", "program": "dft", "energy_above_hull_meV_per_atom": 0, "magnetic_order": "none"}, "notes_on_the_results": {"notes": ["The bands have a gap of 1.70 eV, against a gap of 1.85 eV without spin–orbit coupling.", "Within 0.3 eV of their top, the valence bands have maxima at a point near k = (0.01, 0.23, −0.5) (2 valleys) and at the zone-boundary point k = (1, 0, 0) (one valley, 0.08 eV lower). Here k is in the reciprocal axes of the conventional cell. Valleys with a barrier of under 15 meV between them count as one. Where two bands cross, the interpolation can make the crossing look like a valley.", "The sums count the calculated bands' states within 1.2 eV of the band edges, with BoltzTraP2's limit on the Fermi function's argument (fd._FD_XMAX) set to 60. For the second set, our script finds the mean squared velocity at each energy in bins of 0.005 meV, on up to eight randomly shifted k-meshes.", "BoltzTraP2 interpolated the bands from 1,236 k-points that symmetry leaves distinct, and misses further points near the edges by about 1 meV. The crystal's lattice planes lie up to 10.9 Å apart, so each k-point near a band edge was put on a line of 16 across the zone, at right angles to those planes. As a check, the sums were repeated with lines of half as many, and with a Fourier series that is smoother from one line to the next, each time with other random shifts. That changes the given tables of Seebeck coefficients and conductivities by 3% or less, with a coefficient's size taken as at least 86 μV/K and at most 500.", "The undoped values hang on the gap, and the coefficient above all on the assumption that electrons and holes have the same relaxation time. At 900 K they hold only for a perfect crystal, since a real one's defects can outnumber so few carriers. At 300 and 600 K so few carriers cross the gap that they aren't given."]}, "run_times": {"this_property": ["r²SCAN single point, 2 runs (9 atoms): 7 s (30 k-points) and 16 s (108 k-points) on 4 vCPUs (AMD EPYC).", "r²SCAN single point with band energies (9 atoms, 30 k-points, bands at 80 k-points): 6 s on 16 vCPUs (AMD EPYC).", "r²SCAN single point with band energies, 4 runs (9 atoms, 30 k-points): from 11 s (bands at 15 k-points) to 23 s (bands at 46 k-points) on 4 vCPUs (AMD EPYC), summing to 63 s.", "r²SCAN+SOC single point with band energies, 3 runs (9 atoms, 30 k-points): from 17 s (bands at 35 k-points) to 47 s (bands at 118 k-points) on 16 vCPUs, summing to 1.8 min.", "r²SCAN+SOC single point with band energies, 4 runs (9 atoms, 30 k-points): from 86 s to 14 min (both of those: bands at 245 k-points) on 16 vCPUs (Intel Xeon), summing to 21 min.", "BoltzTraP2, band interpolation and Boltzmann transport, 3 runs (9 atoms, 10 bands): from 12 s (623 irreducible k-points) to 29 s (1,236 irreducible k-points) on 4 vCPUs (AMD EPYC), summing to 61 s.", "BoltzTraP2, band interpolation and search for valleys (9 atoms, 10 bands, 263 irreducible k-points): 3 s on 4 vCPUs (AMD EPYC).", "Together these used 6.4 vCPU-hours."]}}